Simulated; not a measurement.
{"formula": "K3PuV2O8", "space_group": "C2/m", "property": "magnetic ground state among collinear orders", "method": {"name": "r²SCAN+U (U = 1 eV on Pu and 1 eV on V)", "program": "dft", "known_error": "Our tests don't give its error for the magnetic order of a compound of Np or Pu, and it can choose the wrong order, or give one to a crystal that really has none."}, "notes": ["The moments are spins alone, and a site's is that within a sphere whose radius is about 0.4 of its atom's shortest bond.", "The values with spin–orbit coupling rest on a further run, with no atom moved and the spins started along c. All the others leave it out. A small change in an actinide's spin doesn't show that the coupling matters little.", "The moments on plutonium are the spins alone, without the orbital moment, which opposes the spin and is usually as large or larger. The real moments on plutonium, and their order, may be quite different, or they may vanish. With five 5f electrons plutonium's real moment is about 1 μB at most, and with six it is zero, so a larger spin here doesn't mean a larger real moment.", "With spin–orbit coupling a gap in r²SCAN+U is usually too narrow, so it needn't be nearer the real one than the gap without."], "caution": "Some of these results are doubtful; see the notes after them.", "structure": {"cell": {"a": 9.871, "b": 5.99, "c": 7.961, "beta": 90.65}, "sites": [["K", "2a", 0, 0, 0], ["K", "4i", 0.3099, 0, 0.2294], ["Pu", "2c", 0, 0, 0.5], ["V", "4i", 0.3473, 0, 0.7217], ["O", "4i", 0.2316, 0, 0.5593], ["O", "4i", 0.2617, 0, 0.9011], ["O", "8j", 0.0506, 0.2632, 0.2874]], "relaxed_in": "r²SCAN+U (U = 1 eV on Pu and 1 eV on V)", "starting_structure": "a calculated one from the Alexandria database"}, "values": {"magnetic_order": "ferromagnetic", "kind_of_order_is_decided_in_this_method": false, "net_moment_μB_per_formula_unit": 5.0, "magnetisation_T": 0.25, "site_moments_μB": {"Pu": 4.37, "V": 0.04}, "with_spin_orbit": {"sizes_of_spin_moments_μB": {"Pu": 4.2}, "net_spin_moment_μB_per_formula_unit": 4.85}, "without_it_on_the_same_k_points": {"sizes_of_spin_moments_μB": {"Pu": 4.37}, "net_spin_moment_μB_per_formula_unit": 5.0}, "list_of_orders": [{"order": "spins opposed in none of the Pu–Pu pairs at 5.77 Å and all at 7.96 Å", "energy_meV_per_magnetic_atom": 0.0}, {"order": "parallel spins", "energy_meV_per_magnetic_atom": 0}, {"order": "spins opposed in 3/4 of the Pu–Pu pairs at 5.77 Å and all at 7.96 Å", "energy_meV_per_magnetic_atom": 0.6}, {"order": "spins opposed in all of the Pu–Pu pairs at 5.77 Å and all at 7.96 Å", "energy_meV_per_magnetic_atom": 0.9}]}, "ground_state": {"method": "r²SCAN+U", "program": "dft", "energy_above_hull_meV_per_atom": 8}, "notes_on_the_results": {"notes": ["By their coarse meshes of k-points, the list's energies can be several meV off.", "The lowest orders that were compared lie within 1 meV per magnetic atom of each other, so in this method the crystal would order only below about 10 K, if at all, unless other pairs of spins couple more strongly.", "The crystal's relaxation moved far from the starting structure.", "The crystal's relaxation began in space group P-3m1 with 14 atoms in the primitive cell, and didn't keep that symmetry.", "The magnetic order is undecided, since the lowest states are too close to rank with confidence. One of them has opposed spins and no net moment, and the values are for another.", "This is the lowest state found from seven collinear starts. The list's distances and energies, per Pu, are from rougher runs with fewer k-points, on the structure relaxed from parallel spins. With the full k-points, and relaxed only where that promised a gain, the best other state lies within 0.1 meV per Pu of it. In the rougher runs, an opposed order at +0.9 meV per Pu has a gap in r²SCAN+U that is 0.14 eV wider than parallel spins'. The list leaves out further states, from +0.9 up.", "The electrons with a U may settle in several states, and this is the lowest that a search found in this cell. The orbitals with a U have less symmetry than the starting structure, and the atoms were free to follow. An order of f orbitals can distort a crystal far more here than it really does."]}}